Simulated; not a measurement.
{"fragment": "cyclo[C(CH)CHCHCHCH]", "formula": "C6H5", "face": "Rh(100)", "about": "Part of a network of reactions for the thermal atomic layer deposition of Rh on itself. The slab was cut from the crystal at rev-vdW-DF2's lattice (a = 3.811 Å), and is 7.6 Å thick, with its lowest 60% of atoms held. In rev-vdW-DF2 its surface energy is 14% above that of the lowest face that was tried, (111). In rev-vdW-DF2's tests of this slab with Cl, CO and an adatom, a finer k-mesh than the energies' moved an energy of adsorption by up to 0.01 eV (0.6%), a wider cell (where the site was the same) by 0.007 eV (0.4%), and more held layers by 0.02 eV (1.1%), where the percentages are of those energies' mean size.", "method": "Plane-wave PAW DFT. rev-vdW-DF2 made the structures and vibrations, from starts that learned potentials proposed, and r²SCAN+rVV10, optB88-vdW and RPBE are single points on those structures. optB88-vdW is close kin to rev-vdW-DF2, so their agreement shows little, and RPBE has no dispersion, so it binds large fragments too weakly. A star marks what is adsorbed. Each fragment is alone in its cell on a clean face, where a film that grows is crowded and rough. Energies are electronic, with no zero-point energy unless they say so. The slab is Rh80, with its lowest 48 atoms held, in a cell of 1.16 nm² by 22.5 Å, with a dipole correction. Its k-mesh is 2×2 shifted for structures and 3×3 for energies, which are extrapolated from a Gaussian smearing of 0.2 eV. Each energy had a search for lower electronic states. rev-vdW-DF2's also tested for a magnet, and the other methods have spin only where it found one. Free molecules and solids were relaxed in rev-vdW-DF2 too, in cells and meshes of their own, and each method has one cutoff for them and the slab. Atoms count as bonded within 1.22 times the sum of their covalent radii plus 0.1 Å, and hollows of different stacking aren't told apart. Wavenumbers are with the slab held still, so by the reduced mass the stretch of a bond to one of its atoms is too low, by up to about half where that atom is much the lighter.", "search": "The learned potential PET-MAD relaxed 112 starts, which were made by docking it at random sites. It then tried 96 changes to the lowest. Another learned potential relaxed 144 more starts. DFT relaxed 2 of the proposed structures.", "known_errors": ["Against 9 binding energies of H, O and small molecules on Ru, Rh and Ir, derived from measurements, the mean absolute error was 0.33 eV (29% of the mean size) in rev-vdW-DF2, 0.49 (43%) in r²SCAN+rVV10, 0.33 (29%) in optB88-vdW and 0.29 (25%) in RPBE. In rev-vdW-DF2, all of them were too strong. RPBE's error is mostly that of NH₃ and two alkanes, which it binds too weakly or not at all. In rev-vdW-DF2, 7 differences between them of over 0.2 eV (0.61 on average) were 25% off, and 100% had the right sign. So rev-vdW-DF2 missed our pass mark (0.2 eV and 25%, with differences under 50% off and 85% right in sign). Trends between faces are barely tested. No measured case had a halogen, a precursor or a large ligand, or was on Mo or a compound.", "A random 75 early fragments were searched again, about three times as hard and from another seed. In rev-vdW-DF2 that found a state over 0.1 eV lower (3% of a mean formation energy) in 6 of them, by at most 0.8 eV. The larger ones among them had had about 50 to 65 starts on PET-MAD, where later ones have 112."], "first_starts_that_became_something_else_on_PET-MAD": {"cyclo[C(CH)CCHCHCH]* + H*": 3, "cyclo[C(CH)CHCCHCH]* + H*": 3, "cyclo[C(C)CHCHCHCH]* + H*": 2, "cyclo[CCHCHCHCH]* + C* + H*": 1}, "formation_energy_eV": {"reaction": "6 CH4(g) → cyclo[C(CH)CHCHCHCH]* + 9.5 H2(g)", "rev-vdW-DF2": 4.59, "r²SCAN+rVV10": 5.13, "optB88-vdW": 4.74, "RPBE": 6.93, "range": "2.34 eV, 44% of their mean size (0.54 eV without RPBE)", "signs": "agree"}, "in_rev-vdW-DF2": {"bonded": "C to 2 Rh (×2); C to 1 Rh (×4)", "bonds_to_the_slab_Å": {"C1–Rh(s)": [2.07, 2.07], "C3–Rh(s)": [2.38, 2.38], "C4–Rh(s)": [2.08], "C6–Rh(s)": [2.21], "C8–Rh(s)": [2.21], "C10–Rh(s)": [2.08]}, "own_bonds_Å": {"C1–C3": 1.49, "C3–C4": 1.48, "C4–C6": 1.47, "C6–C8": 1.48, "C3–C10": 1.48, "C8–C10": 1.47}, "bader_charge_e": -0.38, "bader_charges_e": {"C1": -0.23, "C3": -0.09, "C4": -0.09, "C6": -0.09, "C8": -0.09, "C10": -0.09}, "work_function_eV": {"clean": 5.37, "with_it": 4.65}, "d_band_centre_of_the_bonded_atoms_when_clean_eV": -1.69, "largest_move_of_a_slab_atom_Å": 0.15, "wavenumbers_cm-1": "123 147 213 322 377 406 450 491 580 591 600 633 724 730 755 795 847 853 916 939 1004 1039 1118 1120 1216 1241 1268 1302 2910 3018 3030 3051 3054", "poses_and_their_eV_above_it_on_the_structures_mesh": [["C to 2 Rh (×2); C to 1 Rh (×4)", 0.0], ["C to 2 Rh; C to 1 Rh (×5)", 0.34]], "structure_Å": "C1 0.00 0.00 1.57; H2 0.00 -0.67 2.46; C3 0.00 1.47 1.82; C4 -1.18 2.33 1.99; H5 -2.10 1.98 2.47; C6 -0.74 3.74 2.04; H7 -1.28 4.47 2.66; C8 0.74 3.74 2.05; H9 1.28 4.47 2.66; C10 1.18 2.33 1.99; H11 2.10 1.98 2.47; Rh(s) 1.32 -0.71 0.14; Rh(s) -1.32 -0.71 0.14; Rh(s) 1.40 1.94 -0.04; Rh(s) -1.40 1.94 -0.04; Rh(s) -1.34 4.58 0.09; Rh(s) 1.34 4.59 0.09"}, "run_times": ["a search for a fragment's poses with the learned potential PET-MAD (91 atoms): 742 s on 16 vCPUs (AMD EPYC).", "relaxations with a learned potential, and not DFT (91 atoms): 10 s on one shared H100.", "rev-vdW-DF2 relaxation of a slab, 3 runs (80 to 91 atoms): 67 to 408 s each on 16 vCPUs (AMD EPYC, Intel Xeon).", "rev-vdW-DF2 single point on a slab, with a search for lower electronic states, 3 runs (80 to 91 atoms): 26 to 715 s each on 16 vCPUs (AMD EPYC, Intel Xeon).", "r²SCAN+rVV10 single point on a slab, with a search for lower electronic states, 2 runs (80 to 91 atoms): 164 to 309 s each on 16 vCPUs (AMD EPYC, Intel Xeon).", "optB88-vdW single point on a slab, with a search for lower electronic states, 2 runs (80 to 91 atoms): 98 to 237 s each on 16 vCPUs (Intel Xeon).", "RPBE single point on a slab, with a search for lower electronic states, 2 runs (80 to 91 atoms): 41 s each on 16 vCPUs (AMD EPYC, Intel Xeon).", "rev-vdW-DF2 force constants of an adsorbate by finite differences in the DFT code, 2 runs (91 atoms): 800 to 1,135 s each on 16 vCPUs (Intel Xeon)."]}